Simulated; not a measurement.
{"formula": "MgCoMn3O8", "space_group": "Cm", "property": "electric field gradients and quadrupole couplings", "method": {"name": "r²SCAN+U (U = 2.3 eV on Co and 1.7 eV on Mn)", "program": "dft", "known_error": "In our tests on 74 crystals, none a known magnet or with a U, 83 quadrupole couplings lay typically 10% from the measured ones, but small ones can be far off, and in four salts with nearly degenerate d orbitals Fe's Mössbauer splittings were mostly 1.6 to 3 times too large."}, "notes": ["The gradients are for atoms at rest. Vzz is the tensor's principal value of largest size. A coupling is the size of eQVzz/h, for the isotope's tabulated quadrupole moment Q (Stone, IAEA, INDC(NDS)-0833, 2021). A site's number counts its element's sites in the structure's order.", "The gradients are those of the magnetic state, whose order, uneven filling of the orbitals or slight distortion can give a site a gradient or an asymmetry that the structure's symmetry forbids. Where it makes a site's atoms differ, the largest is given. An NQR line leaves out the hyperfine field of that order, which would split it.", "The remaining notes are on the crystal's structure and ground state.", "In our tests on oxides, the gap in r²SCAN with a U missed measured ones by 0.5 eV on average, and was about as often too wide as too narrow.", "r²SCAN+U can choose the wrong magnetic order, or give one to a crystal that really has none."], "caution": "Some of these results are doubtful; see the notes after them.", "values": {"sites": {"Mg": {"Vzz_1e21_V_per_m2": 0.29, "asymmetry": 0.12, "isotope": "25Mg", "quadrupole_coupling_size_MHz": 1.39, "highest_NQR_line_MHz": 0.415}, "Co": {"Vzz_1e21_V_per_m2": 10.8, "asymmetry": 0.92, "Vzz_axis": "at 55° to its shortest bond (to O)", "isotope": "59Co", "quadrupole_coupling_size_MHz": 110, "highest_NQR_line_MHz": 21.3}, "Mn1": {"Vzz_1e21_V_per_m2": 5.32, "asymmetry": 0.17, "isotope": "55Mn", "quadrupole_coupling_size_MHz": 42.5, "highest_NQR_line_MHz": 12.7}, "Mn2": {"Vzz_1e21_V_per_m2": 5.57, "asymmetry": 0.3, "isotope": "55Mn", "quadrupole_coupling_size_MHz": 44.4, "highest_NQR_line_MHz": 13.1}, "O1": {"Vzz_1e21_V_per_m2": -1.63, "asymmetry": 0.09, "isotope": "17O", "quadrupole_coupling_size_MHz": 1.01, "highest_NQR_line_MHz": 0.302}, "O2": {"Vzz_1e21_V_per_m2": -5.33, "asymmetry": 0.32, "isotope": "17O", "quadrupole_coupling_size_MHz": 3.3, "highest_NQR_line_MHz": 0.97}, "O3": {"Vzz_1e21_V_per_m2": -7.41, "asymmetry": 0.38, "isotope": "17O", "quadrupole_coupling_size_MHz": 4.59, "highest_NQR_line_MHz": 1.34}, "O4": {"Vzz_1e21_V_per_m2": -3.42, "asymmetry": 0.09, "isotope": "17O", "quadrupole_coupling_size_MHz": 2.11, "highest_NQR_line_MHz": 0.633}, "O5": {"Vzz_1e21_V_per_m2": -5.38, "asymmetry": 0.39, "isotope": "17O", "quadrupole_coupling_size_MHz": 3.33, "highest_NQR_line_MHz": 0.97}, "O6": {"Vzz_1e21_V_per_m2": -7.49, "asymmetry": 0.4, "isotope": "17O", "quadrupole_coupling_size_MHz": 4.64, "highest_NQR_line_MHz": 1.35}}}, "structure": {"cell": {"a": 10.368, "b": 5.759, "c": 5.913, "beta": 127.12}, "sites": [["Mg", "2a", 0, 0, 0], ["Co", "2a", 0.3801, 0, 0.6233], ["Mn", "2a", 0.3798, 0, 0.1301], ["Mn", "4b", 0.1254, 0.2547, 0.6204], ["O", "2a", 0.1402, 0, 0.8617], ["O", "2a", 0.1315, 0, 0.4132], ["O", "2a", 0.6261, 0, 0.8254], ["O", "2a", 0.6108, 0, 0.3874], ["O", "4b", 0.3592, 0.2288, 0.8691], ["O", "4b", 0.4007, 0.2262, 0.3754]], "relaxed_in": "r²SCAN+U (U = 2.3 eV on Co and 1.7 eV on Mn)", "starting_structure": "a calculated one from the Materials Project"}, "ground_state": {"method": "r²SCAN+U", "program": "dft", "energy_above_hull_meV_per_atom": 70, "magnetic_order": "ferrimagnetic"}, "notes_on_the_results": {"notes": ["By Löwdin's projections, Co's d orbitals hold 7.23 electrons, and dxy + dx²−y² − (dxz + dyz)/2 − dz² is +0.36, with z along the axis of Vzz. These counts move charge from anions to cations, so they compare only between sites with like neighbours, and to about 0.03 electron. A positive imbalance makes Vzz more positive, but uneven p orbitals, which aren't counted, often outweigh it.", "Where the asymmetry is near 1, Vzz's sign and axis say little.", "The remaining notes are on the crystal's structure and ground state.", "The crystal's structure is within 0.1 Å of space group R3m.", "The electrons with a U may settle in several states, and this is the lowest that a search found in this cell."]}, "run_times": {"this_property": ["r²SCAN+U single point with electric field gradients (13 atoms, 294 k-points, spin-polarised): 78 s on 16 vCPUs (Intel Xeon).", "r²SCAN+U single point (13 atoms, 294 k-points, spin-polarised): 88 s on 16 vCPUs (Intel Xeon).", "Together these used 44 vCPU-minutes."]}}